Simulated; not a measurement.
{"material": "amorphous SiO₂/largely crystalline HfO₂ with an oxide layer of Tc", "family": "dipole layers between amorphous silica and largely crystalline hafnia", "design": {"dopant": "Tc", "codopant": null, "share": 50}, "added_cations_1e14_per_cm2": {"Tc": 7.26}, "method": "Learned potentials made this structure. NEP89 quenched the two films, and PET-MAD relaxed them, and then, with every mass set to 25 u, melted the middle of the stack at 5000 K, held it at 3200 K for 4.5 ps, cooled it to 1400 K in 9 ps and then to 100 K, and relaxed it. r²SCAN at 500 eV (PAW, Γ point, dipole correction) then relaxed it for up to 12 steps, towards 0.12 eV/Å. Atoms tagged 0 stayed where the potentials put them, and those tagged 2 moved as one body. The undoped stacks' and crystalline oxides' values were calculated beforehand in the DFT code, with the same PAW files. A threshold shift is the vacuum step of a blank, which is the same stack with a layer of HfO₂, less this stack's. In trials with Tc alone, no chain of bonds joined the silica to the hafnia in 8 of 11 cells. The shift of such a cell is that of two separate faces with the oxide between them, and not of a bonded gate stack.", "check_against_measurements": "This method missed its check: for six elements, differences between mean shifts were 0.32 V off, where 0.25 was allowed and predicting no change gives 0.44. That supports a large change's direction, and not its size. The other quantities are unchecked. No measured shift was compared for Tc.", "limits": "There is no silicon channel, gate metal or fixed charge, and the layer was put at the interface by hand. The potentials have no explicit long-range electrostatics. PET-MAD's energies favour large dipoles more than r²SCAN's do, so it probably exaggerates differences between layers. The slab's free faces can set its gap. The melt's height is fixed by an assumed volume for each oxide, which the added thickness mostly repeats.", "note": "This is one small glass. Its step scatters from glass to glass by 0.6 to 1.2 V, depending on the layer, so only the mean of many is a prediction. A state's shares are as the DFT code divides it among the atoms, and another division would give other shares.", "zero_of_the_shifts": "The blank only adds HfO₂ to HfO₂, which should shift nothing, yet its vacuum step lies 0.26 ± 0.05 V from that of the stack with no layer, for an unknown cause. So the zero of these shifts is unsure by about that much, and those from the blank were mostly more negative than the measured ones.", "r2SCAN": {"vacuum_step_hafnia_less_silica_eV": -3.075, "slab_gap_eV": 0.472, "highest_filled_state_shares": {"Si": 0.03, "O": 0.97, "Hf": 0.0, "Tc": 0.0}, "lowest_empty_state_shares": {"Si": 0.0, "O": 0.49, "Hf": 0.03, "Tc": 0.48}, "threshold_shift_V": 1.158, "largest_force_left_eV_per_angstrom": 0.229, "dopants": {"Tc": {"effective_coordination_number": 3.85, "oxygen_bond_angstrom": 1.721, "share_of_its_oxygens_on_Si": 0.0, "share_of_its_oxygens_on_Hf": 0.47}}, "Si_O_Si_bridges": 48, "oxygens_on_one_Si": 0, "O_O_bonds": 0}, "structure_from_the_learned_potentials": {"cell_angstrom": [10.5, 10.5, 32.0], "elements": "Si Si O O Si O Si O O O O O Si O O O Si O O O O Si O O Si O O O O O Si O O O O O O Si O O Si O O O Si O O O O O O Si O Si O O O Si O Si Si O Si Si Si Si Si O Si O Si O O O O Hf O Hf O O Hf O O Hf Hf Hf O Hf Hf O Hf O O O O O O O O Hf Hf O O O Hf Hf O Hf O O O O O Hf O O Hf Hf O O O Hf O O O O O Hf O O O Hf Hf O O O O Hf Hf Hf O O O O O O O O Tc O O O O Tc O Tc O O O O O Tc O O O O Tc O Tc O O O O Tc Tc O O O O O", "tags": "111011001010100101001111001110011000111011100111001000000111101000000110222122221111121121111222212122212212221121122211112111211122212211212121111111111111111111111111111111111111", "positions_angstrom": [[9.708, 7.324, 11.505], [9.855, 4.366, 11.201], [9.512, 7.507, 9.884], [8.092, 8.083, 7.574], [0.188, 2.764, 8.901], [8.307, 7.698, 12.263], [3.524, 4.917, 7.6], [3.116, 3.634, 6.655], [1.806, 9.565, 10.062], [4.098, 6.416, 5.108], [4.143, 3.313, 11.218], [0.769, 2.7, 5.679], [1.477, 9.413, 11.661], [2.774, 8.664, 6.078], [2.64, 6.227, 7.241], [7.669, 1.385, 9.495], [5.498, 5.743, 5.74], [0.163, 4.133, 9.79], [1.29, 6.825, 5.152], [4.812, 10.078, 5.672], [4.204, 8.53, 10.074], [4.316, 4.773, 10.474], [10.26, 5.814, 11.827], [3.743, 0.656, 10.6], [6.309, 0.128, 5.866], [5.06, 5.32, 7.246], [5.51, 8.045, 12.3], [3.947, 6.144, 11.305], [3.355, 4.678, 9.173], [6.863, 2.955, 7.309], [2.055, 2.389, 6.635], [5.204, 2.086, 9.095], [3.03, 10.24, 18.118], [10.346, 6.828, 7.493], [1.585, 2.335, 8.193], [8.13, 5.674, 8.587], [0.896, 0.411, 12.111], [7.413, 0.688, 10.96], [6.088, 1.458, 11.529], [6.619, 6.899, 5.684], [10.243, 1.445, 11.548], [10.39, 1.554, 9.925], [6.839, 6.962, 10.359], [3.594, 10.123, 8.107], [2.75, 7.057, 5.847], [8.242, 4.553, 10.924], [5.853, 4.707, 9.939], [7.097, 9.599, 10.851], [6.418, 1.572, 5.107], [9.166, 7.465, 5.252], [8.753, 0.855, 11.846], [3.431, 10.082, 6.5], [10.021, 4.987, 5.742], [7.791, 7.989, 5.967], [2.642, 0.963, 6.137], [6.151, 4.342, 5.133], [6.517, 0.387, 7.451], [4.08, 7.79, 11.534], [0.287, 8.393, 11.972], [3.357, 9.864, 9.67], [4.777, 1.906, 10.664], [9.66, 3.036, 7.662], [7.271, 5.45, 9.958], [9.029, 7.041, 8.413], [10.364, 6.546, 5.882], [6.956, 3.012, 5.676], [6.589, 1.735, 8.336], [8.534, 3.008, 5.28], [9.867, 3.431, 6.087], [10.217, 3.02, 12.074], [6.93, 8.115, 11.491], [7.341, 9.453, 5.414], [5.934, 7.34, 26.887], [8.326, 9.089, 24.88], [3.126, 0.339, 26.835], [3.426, 1.376, 19.077], [5.605, 2.09, 25.076], [9.743, 0.336, 25.365], [5.934, 0.34, 26.887], [3.077, 9.09, 24.878], [0.174, 7.256, 21.626], [1.1, 5.233, 22.126], [6.847, 3.774, 23.099], [8.073, 1.972, 22.802], [1.738, 9.292, 19.17], [7.078, 9.089, 26.465], [6.944, 7.327, 23.474], [2.955, 1.865, 22.742], [4.492, 7.339, 25.36], [6.428, 1.892, 21.543], [0.158, 0.479, 21.486], [8.257, 5.759, 15.018], [9.565, 7.046, 23.223], [5.605, 5.589, 25.075], [3.076, 2.09, 24.878], [0.684, 0.336, 26.891], [3.076, 5.592, 24.878], [4.572, 2.46, 14.92], [8.374, 3.84, 26.839], [8.03, 5.51, 22.845], [1.83, 5.586, 26.465], [5.934, 3.84, 26.889], [0.355, 9.088, 25.077], [0.452, 5.93, 15.996], [7.079, 5.588, 26.466], [1.829, 2.087, 26.465], [0.432, 2.141, 17.012], [7.079, 2.088, 26.466], [0.684, 3.837, 26.893], [3.125, 3.839, 26.834], [4.28, 7.31, 18.851], [4.25, 7.283, 23.234], [8.326, 2.09, 24.881], [2.992, 5.818, 22.834], [5.568, 9.079, 21.991], [3.126, 7.34, 26.836], [9.742, 7.337, 25.366], [4.493, 3.84, 25.361], [0.293, 9.104, 20.871], [8.342, 1.598, 18.002], [4.006, 3.901, 23.12], [5.502, 3.688, 21.542], [0.354, 5.587, 25.079], [4.255, 0.431, 23.239], [3.789, 2.394, 20.986], [8.247, 8.89, 21.753], [0.354, 2.088, 25.08], [3.336, 9.128, 22.593], [5.333, 0.903, 19.132], [7.051, 0.205, 23.448], [0.686, 7.337, 26.89], [1.831, 9.086, 26.464], [9.742, 3.837, 25.366], [2.103, 3.614, 15.046], [8.375, 7.34, 26.84], [8.375, 0.338, 26.838], [6.484, 3.482, 19.555], [7.098, 1.424, 19.651], [4.494, 0.341, 25.362], [7.806, 4.968, 19.599], [5.604, 9.09, 25.075], [1.651, 6.867, 19.972], [8.326, 5.591, 24.88], [0.896, 4.064, 19.718], [6.279, 4.436, 16.348], [2.964, 6.805, 15.286], [9.388, 3.855, 23.11], [3.844, 5.361, 20.883], [8.054, 8.183, 18.516], [7.492, 9.687, 19.168], [8.983, 3.398, 20.554], [9.356, 0.382, 15.62], [9.322, 5.701, 20.999], [3.179, 6.184, 19.392], [8.748, 1.027, 20.953], [9.762, 0.945, 17.137], [3.282, 2.529, 17.482], [10.416, 10.1, 18.048], [1.526, 0.81, 19.93], [9.673, 0.657, 23.264], [2.975, 5.079, 18.165], [3.063, 2.376, 15.659], [3.078, 9.088, 20.677], [8.662, 4.847, 17.78], [0.952, 2.55, 21.936], [1.852, 0.176, 22.666], [7.026, 9.013, 22.904], [8.188, 8.319, 16.854], [7.947, 4.532, 16.12], [2.373, 0.891, 15.258], [8.521, 3.066, 15.505], [9.551, 7.686, 19.165], [0.79, 8.476, 14.997], [1.486, 7.27, 15.947], [0.088, 3.968, 21.177], [6.672, 5.435, 21.264], [1.734, 7.856, 17.645], [1.846, 7.558, 22.7], [7.003, 6.82, 18.913], [2.83, 8.614, 12.248]]}, "structure_after_r2SCAN": {"cell_angstrom": [10.5, 10.5, 32.0], "elements": "Si Si O O Si O Si O O O O O Si O O O Si O O O O Si O O Si O O O O O Si O O O O O O Si O O Si O O O Si O O O O O O Si O Si O O O Si O Si Si O Si Si Si Si Si O Si O Si O O O O Hf O Hf O O Hf O O Hf Hf Hf O Hf Hf O Hf O O O O O O O O Hf Hf O O O Hf Hf O Hf O O O O O Hf O O Hf Hf O O O Hf O O O O O Hf O O O Hf Hf O O O O Hf Hf Hf O O O O O O O O Tc O O O O Tc O Tc O O O O O Tc O O O O Tc O Tc O O O O Tc Tc O O O O O", "tags": "111011001010100101001111001110011000111011100111001000000111101000000110222122221111121121111222212122212212221121122211112111211122212211212121111111111111111111111111111111111111", "positions_angstrom": [[9.711, 7.334, 11.494], [9.866, 4.381, 11.176], [9.506, 7.52, 9.883], [8.092, 8.083, 7.574], [0.19, 2.77, 8.889], [8.313, 7.707, 12.264], [3.524, 4.917, 7.6], [3.116, 3.634, 6.655], [1.808, 9.56, 10.051], [4.098, 6.416, 5.108], [4.144, 3.308, 11.224], [0.769, 2.7, 5.679], [1.477, 9.424, 11.643], [2.774, 8.664, 6.078], [2.64, 6.227, 7.241], [7.671, 1.39, 9.496], [5.498, 5.743, 5.74], [0.171, 4.143, 9.775], [1.29, 6.825, 5.152], [4.812, 10.078, 5.672], [4.215, 8.536, 10.074], [4.316, 4.769, 10.474], [10.276, 5.826, 11.814], [3.74, 0.653, 10.604], [6.309, 0.128, 5.866], [5.06, 5.32, 7.246], [5.517, 8.048, 12.298], [3.952, 6.148, 11.305], [3.357, 4.676, 9.175], [6.863, 2.955, 7.309], [2.055, 2.389, 6.635], [5.204, 2.088, 9.094], [3.219, 9.771, 17.418], [10.346, 6.828, 7.493], [1.585, 2.335, 8.193], [8.13, 5.674, 8.587], [0.897, 0.422, 12.092], [7.413, 0.696, 10.954], [6.085, 1.458, 11.526], [6.619, 6.899, 5.684], [10.24, 1.46, 11.532], [10.382, 1.562, 9.916], [6.841, 6.966, 10.36], [3.594, 10.123, 8.107], [2.75, 7.057, 5.847], [8.251, 4.565, 10.923], [5.856, 4.705, 9.953], [7.103, 9.606, 10.855], [6.418, 1.572, 5.107], [9.166, 7.465, 5.252], [8.751, 0.877, 11.846], [3.431, 10.082, 6.5], [10.021, 4.987, 5.742], [7.791, 7.989, 5.967], [2.642, 0.963, 6.137], [6.151, 4.342, 5.133], [6.517, 0.387, 7.451], [4.088, 7.79, 11.526], [0.291, 8.402, 11.972], [3.36, 9.866, 9.664], [4.775, 1.904, 10.656], [9.66, 3.036, 7.662], [7.27, 5.453, 9.953], [9.029, 7.041, 8.413], [10.364, 6.546, 5.882], [6.956, 3.012, 5.676], [6.589, 1.735, 8.336], [8.534, 3.008, 5.28], [9.867, 3.431, 6.087], [10.227, 3.036, 12.058], [6.937, 8.121, 11.483], [7.341, 9.453, 5.414], [6.163, 6.861, 26.199], [8.555, 8.61, 24.192], [3.356, -0.14, 26.146], [3.728, 0.838, 18.451], [5.834, 1.611, 24.388], [9.972, -0.143, 24.677], [6.162, -0.139, 26.199], [3.306, 8.612, 24.19], [0.462, 6.801, 20.993], [1.319, 4.794, 21.496], [7.072, 3.322, 22.409], [8.299, 1.49, 22.124], [1.95, 8.815, 18.472], [7.307, 8.61, 25.776], [7.185, 6.842, 22.783], [3.237, 1.386, 22.067], [4.721, 6.861, 24.672], [6.696, 1.424, 20.832], [0.408, -0.018, 20.81], [8.346, 5.437, 14.357], [9.792, 6.58, 22.545], [5.834, 5.11, 24.387], [3.305, 1.612, 24.19], [0.914, -0.143, 26.202], [3.305, 5.114, 24.19], [5.031, 1.719, 14.441], [8.604, 3.362, 26.151], [8.286, 5.051, 22.137], [2.059, 5.108, 25.777], [6.163, 3.362, 26.201], [0.584, 8.609, 24.389], [0.818, 5.515, 15.411], [7.308, 5.11, 25.777], [2.058, 1.608, 25.777], [0.708, 1.968, 16.633], [7.308, 1.61, 25.778], [0.913, 3.359, 26.205], [3.354, 3.36, 26.145], [4.714, 6.836, 18.327], [4.506, 6.799, 22.542], [8.555, 1.612, 24.193], [3.275, 5.347, 22.129], [5.795, 8.588, 21.325], [3.355, 6.861, 26.148], [9.971, 6.858, 24.677], [4.722, 3.362, 24.673], [0.461, 8.617, 20.171], [8.596, 1.14, 17.238], [4.257, 3.428, 22.435], [5.786, 3.219, 20.824], [0.583, 5.108, 24.39], [4.512, -0.038, 22.548], [4.07, 1.925, 20.32], [8.468, 8.459, 21.087], [0.582, 1.609, 24.392], [3.587, 8.664, 21.9], [5.637, 0.348, 18.483], [7.265, -0.262, 22.779], [0.915, 6.858, 26.202], [2.06, 8.607, 25.776], [9.971, 3.358, 24.678], [2.886, 3.439, 14.533], [8.604, 6.861, 26.152], [8.604, -0.141, 26.15], [6.85, 3.018, 18.866], [7.383, 0.951, 18.925], [4.722, -0.138, 24.674], [8.112, 4.569, 18.867], [5.833, 8.611, 24.386], [1.914, 6.4, 19.386], [8.555, 5.112, 24.192], [1.461, 3.7, 19.151], [6.419, 3.981, 15.664], [3.209, 6.485, 14.438], [9.6, 3.362, 22.313], [4.045, 4.915, 20.174], [8.44, 7.829, 17.701], [7.988, 9.281, 18.536], [9.497, 3.025, 19.586], [9.941, 0.288, 14.869], [9.615, 5.272, 20.288], [3.452, 5.8, 18.647], [9.069, 0.758, 20.27], [10.143, 0.679, 16.467], [3.675, 2.113, 16.968], [10.764, 9.767, 17.314], [1.794, 0.341, 19.317], [9.898, 0.164, 22.58], [3.39, 4.672, 17.431], [3.52, 1.999, 15.123], [3.288, 8.674, 19.996], [8.851, 4.414, 17.028], [1.197, 2.117, 21.253], [2.091, -0.278, 22.002], [7.256, 8.54, 22.242], [8.299, 8.076, 16.058], [8.075, 4.138, 15.379], [2.503, 0.712, 14.722], [8.692, 2.725, 14.705], [10.032, 7.329, 18.07], [1.075, 8.192, 14.839], [1.877, 6.824, 15.4], [0.439, 3.524, 20.464], [6.96, 4.976, 20.544], [2.402, 7.169, 17.151], [2.108, 7.102, 22.058], [7.433, 6.476, 18.237], [2.834, 8.626, 12.237]]}, "run_times": ["melt and quench of 2 cells with the learned potential PET-MAD, 64 runs (180 atoms): 2,883 to 8,793 s each on 4 vCPUs (AMD EPYC, Intel Xeon).", "r²SCAN relaxation, 114 runs (180 atoms): 167 to 1,161 s each on 16 vCPUs (AMD EPYC, Intel Xeon).", "HSE06 single point, 4 runs (180 atoms): 916 to 1,909 s each on 16 vCPUs (AMD EPYC, Intel Xeon).", "r²SCAN relaxation (180 atoms): 895 s on 16 vCPUs (AMD EPYC)."]}